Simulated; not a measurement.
{"formula": "Ra3Am2O5Te", "space_group": "Pmmm", "property": "magnetic ground state among collinear orders", "method": {"name": "r²SCAN", "program": "dft", "known_error": "On compounds of Ce, Yb and the actinides in our tests, it told rightly whether a magnet has a net moment or is an antiferromagnet in 29 of 41, and gave moments to 30 of 43 that have no magnetic order."}, "notes": ["The moments are spins alone, and a site's is that within a sphere whose radius is about 0.4 of its atom's shortest bond.", "A label such as O1 counts that element's sites, in the structure's order.", "The values with spin–orbit coupling rest on a further run, with no atom moved and the spins started along c. All the others leave it out.", "Nearly all the compounds of Am and Ra from which the hull is built are copies of like elements' compounds, so a missing competing phase is likelier than usual.", "A partly filled 5f shell has several states in r²SCAN, and a calculation can end in one that is up to 0.1 eV per atom above the lowest, with another gap and another ranking of the magnetic orders. An order of the 5f electrons can distort a crystal far more here than it really does: in our tests it strained a cubic one by 3.5%. In our tests against measurement, r²SCAN bound trivalent americium too weakly, by about 0.8 eV for each Am atom, and tetravalent by 0.4. So it can make americium divalent where it really isn't.", "The moments on americium are the spins alone, without the orbital moment. In trivalent americium, the usual kind, the orbital moment cancels the spin, so americium may really have no moment.", "r²SCAN puts the filled 5f levels of americium too high and the empty ones too low, so the real gap may be much wider than r²SCAN's, as it was by 1.5 to 2 eV in our tests of three dioxides."], "caution": "Some of these results are doubtful; see the notes after them.", "structure": {"cell": {"a": 4.525, "b": 4.568, "c": 12.439}, "sites": [["Ra", "1a", 0, 0, 0], ["Ra", "2q", 0, 0, 0.3395], ["Am", "2t", 0.5, 0.5, 0.1771], ["O", "1f", 0.5, 0.5, 0], ["O", "2r", 0, 0.5, 0.1857], ["O", "2s", 0.5, 0, 0.2109], ["Te", "1h", 0.5, 0.5, 0.5]], "relaxed_in": "r²SCAN", "starting_structure": "a guess, made by putting other elements into another crystal's structure, with its cell estimated from like compounds, by learned potentials and a fit to DFT's volumes"}, "values": {"magnetic_order": "antiferromagnetic", "kind_of_order_is_decided_in_this_method": true, "net_moment_μB_per_formula_unit": 0.0, "site_moments_μB": {"Am": [5.19, -5.19], "O1": [0.04, -0.04]}, "with_spin_orbit": {"sizes_of_spin_moments_μB": {"Am": 4.98}}, "without_it_on_the_same_k_points": {"sizes_of_spin_moments_μB": {"Am": 5.19}}, "list_of_orders": [{"order": "spins opposed in none of the Am–Am pairs at 4.40 Å, none at 4.58 Å and all at 7.77 Å", "energy_meV_per_magnetic_atom": -0.1}, {"order": "parallel spins", "energy_meV_per_magnetic_atom": 0}, {"order": "spins opposed in all of the Am–Am pairs at 4.40 Å, none at 4.58 Å and all at 7.77 Å", "energy_meV_per_magnetic_atom": 6.7}, {"order": "spins opposed in all of the Am–Am pairs at 4.40 Å, none at 4.58 Å and none at 7.77 Å", "energy_meV_per_magnetic_atom": 6.8}, {"order": "the ground state's order (spins opposed in none of the Am–Am pairs at 4.40 Å, half at 4.58 Å and all at 7.77 Å)", "energy_meV_per_magnetic_atom": 18.3}, {"order": "spins opposed in all of the Am–Am pairs at 4.40 Å, all at 4.58 Å and all at 7.77 Å", "energy_meV_per_magnetic_atom": 167}]}, "ground_state": {"method": "r²SCAN", "program": "dft", "energy_above_hull_meV_per_atom": 4}, "notes_on_the_results": {"notes": ["By their coarse meshes of k-points, the list's energies can be several meV off.", "The crystal's relaxation began in space group P4/mmm with 11 atoms in the primitive cell, and didn't keep that symmetry.", "Spins are parallel out to 4.40 Å, and opposed in all of the Am–Am pairs at 4.53 Å and in none at 4.57 Å. The spins form (101) layers 1.5 to 2.7 Å apart, two up and two down. The pairs that O bridges at over 140° are Am–O–Am at 4.40 Å (180°) and 4.57 Å (159°), all parallel; and Am–O–Am at 4.53 Å (175°), all opposed.", "This is the lowest state found from 17 collinear starts. The list's distances and energies, per Am, are from rougher runs with fewer k-points, on the structure to which parallel spins first relaxed. With the two compared states relaxed and with the full k-points, this state lies 13.1 meV per Am below parallel spins. The order that is lowest in the list has no final run to set against this one, so the pattern of the opposed spins is in doubt. The list leaves out further states, from +13.1 up.", "This order ends lower than in the list, after a relaxation that strains the crystal by up to 2.2% and shifts atoms by up to 0.19 Å.", "The starting structure's symmetry leaves electrons in a partly filled degenerate level, which this order's lower symmetry splits. Parallel spins weren't found with the same distortion, so the small difference between the two may hold more than a coupling of the spins.", "Spin–orbit coupling, which the search of orders leaves out, splits an f shell's levels by itself, so the real crystal may gain nothing by distorting.", "The ground state's band edges weren't searched for again with spin–orbit coupling, so its gap with that may be too wide."]}}